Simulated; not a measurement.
{"formula": "C10H16O2", "space_group": "Cc", "property": "electric field gradients and quadrupole couplings", "method": {"name": "r²SCAN+rVV10", "program": "dft", "known_error": "In our tests on 74 crystals, 83 quadrupole couplings of various elements lay typically 10% from the measured ones, and within 25% four times in five, though small ones can be far off."}, "notes": ["The gradients are for atoms at rest. Vzz is the tensor's principal value of largest size. A coupling is the size of eQVzz/h, for the isotope's tabulated quadrupole moment Q (Stone, IAEA, INDC(NDS)-0833, 2021). A site's number counts its element's sites in the structure's order.", "Our tests had no ²H. Where water or a CH₃, NH₃ or NH₄ group turns, a measured coupling is an average, and can be far smaller.", "The remaining notes are on the crystal's structure and ground state.", "In a crystal of molecules, the gap in r²SCAN+rVV10 was typically 35 to 45% narrower than by G₀W₀ in our tests."], "caution": "Some of these results are doubtful; see the notes after them.", "values": {"sites": {"C1": {"Vzz_1e21_V_per_m2": -0.42, "asymmetry": 0.77}, "C2": {"Vzz_1e21_V_per_m2": -0.5, "asymmetry": 0.64}, "C3": {"Vzz_1e21_V_per_m2": -0.52, "asymmetry": 0.31}, "C4": {"Vzz_1e21_V_per_m2": 1.07, "asymmetry": 0.49}, "C5": {"Vzz_1e21_V_per_m2": 3.24, "asymmetry": 0.18}, "C6": {"Vzz_1e21_V_per_m2": 0.37, "asymmetry": 0.49}, "C7": {"Vzz_1e21_V_per_m2": 5.76, "asymmetry": 0.17}, "C8": {"Vzz_1e21_V_per_m2": -0.6, "asymmetry": 0.28}, "C9": {"Vzz_1e21_V_per_m2": -0.78, "asymmetry": 0.77}, "C10": {"Vzz_1e21_V_per_m2": 0.75, "asymmetry": 0.94}, "H1": {"Vzz_1e21_V_per_m2": 2.67, "asymmetry": 0.02, "isotope": "2H", "quadrupole_coupling_size_MHz": 0.185, "highest_NQR_line_MHz": 0.139}, "H2": {"Vzz_1e21_V_per_m2": 2.78, "asymmetry": 0.01, "isotope": "2H", "quadrupole_coupling_size_MHz": 0.192, "highest_NQR_line_MHz": 0.145}, "H3": {"Vzz_1e21_V_per_m2": 2.74, "asymmetry": 0.03, "isotope": "2H", "quadrupole_coupling_size_MHz": 0.189, "highest_NQR_line_MHz": 0.143}, "H4": {"Vzz_1e21_V_per_m2": 2.72, "asymmetry": 0.03, "isotope": "2H", "quadrupole_coupling_size_MHz": 0.188, "highest_NQR_line_MHz": 0.143}, "H5": {"Vzz_1e21_V_per_m2": 2.72, "asymmetry": 0.03, "isotope": "2H", "quadrupole_coupling_size_MHz": 0.188, "highest_NQR_line_MHz": 0.142}, "H6": {"Vzz_1e21_V_per_m2": 2.6, "asymmetry": 0.03, "isotope": "2H", "quadrupole_coupling_size_MHz": 0.18, "highest_NQR_line_MHz": 0.136}, "H7": {"Vzz_1e21_V_per_m2": 2.53, "asymmetry": 0.05, "isotope": "2H", "quadrupole_coupling_size_MHz": 0.175, "highest_NQR_line_MHz": 0.133}, "H8": {"Vzz_1e21_V_per_m2": 3.46, "asymmetry": 0.16, "isotope": "2H", "quadrupole_coupling_size_MHz": 0.239, "highest_NQR_line_MHz": 0.189}, "H9": {"Vzz_1e21_V_per_m2": 2.76, "asymmetry": 0.03, "isotope": "2H", "quadrupole_coupling_size_MHz": 0.191, "highest_NQR_line_MHz": 0.145}, "H10": {"Vzz_1e21_V_per_m2": 2.8, "asymmetry": 0.02, "isotope": "2H", "quadrupole_coupling_size_MHz": 0.193, "highest_NQR_line_MHz": 0.146}, "H11": {"Vzz_1e21_V_per_m2": 2.77, "asymmetry": 0.01, "isotope": "2H", "quadrupole_coupling_size_MHz": 0.191, "highest_NQR_line_MHz": 0.144}, "H12": {"Vzz_1e21_V_per_m2": 2.75, "asymmetry": 0.02, "isotope": "2H", "quadrupole_coupling_size_MHz": 0.19, "highest_NQR_line_MHz": 0.143}, "H13": {"Vzz_1e21_V_per_m2": 2.68, "asymmetry": 0.02, "isotope": "2H", "quadrupole_coupling_size_MHz": 0.185, "highest_NQR_line_MHz": 0.14}, "H14": {"Vzz_1e21_V_per_m2": 2.71, "asymmetry": 0.01, "isotope": "2H", "quadrupole_coupling_size_MHz": 0.187, "highest_NQR_line_MHz": 0.141}, "H15": {"Vzz_1e21_V_per_m2": 2.72, "asymmetry": 0.01, "isotope": "2H", "quadrupole_coupling_size_MHz": 0.188, "highest_NQR_line_MHz": 0.142}, "H16": {"Vzz_1e21_V_per_m2": 2.73, "asymmetry": 0.01, "isotope": "2H", "quadrupole_coupling_size_MHz": 0.188, "highest_NQR_line_MHz": 0.142}, "O1": {"Vzz_1e21_V_per_m2": -16.6, "asymmetry": 0.22, "Vzz_axis": "at 87° to its shortest bond (to C)", "isotope": "17O", "quadrupole_coupling_size_MHz": 10.3, "highest_NQR_line_MHz": 3.05}, "O2": {"Vzz_1e21_V_per_m2": -16.3, "asymmetry": 0.95, "Vzz_axis": "at 89° to the line to its nearest atom, an H", "isotope": "17O", "quadrupole_coupling_size_MHz": 10.1, "highest_NQR_line_MHz": 2.7}}}, "structure": {"cell": {"a": 16.538, "b": 5.752, "c": 10.783, "beta": 125.23}, "sites": [["C", "4a", 0, 0.005, 0], ["C", "4a", 0.0429, 0.098, 0.9168], ["C", "4a", 0.0528, 0.2179, 0.586], ["C", "4a", 0.1539, 0.1371, 0.0275], ["C", "4a", 0.1637, 0.1779, 0.6963], ["C", "4a", 0.2116, 0.0807, 0.6209], ["C", "4a", 0.2138, 0.2578, 0.5173], ["C", "4a", 0.3185, 0.2878, 0.5645], ["C", "4a", 0.3217, 0.0191, 0.7374], ["C", "4a", 0.3722, 0.0708, 0.6576], ["H", "4a", 0.0093, 0.1373, 0.0808], ["H", "4a", 0.0078, 0.2629, 0.8611], ["H", "4a", 0.0246, 0.2797, 0.6504], ["H", "4a", 0.0277, 0.0244, 0.328], ["H", "4a", 0.0402, 0.3558, 0.5068], ["H", "4a", 0.1674, 0.2721, 0.1092], ["H", "4a", 0.1755, 0.0439, 0.7787], ["H", "4a", 0.1802, 0.4624, 0.8111], ["H", "4a", 0.1859, 0.2029, 0.9696], ["H", "4a", 0.3216, 0.3229, 0.4682], ["H", "4a", 0.3304, 0.1617, 0.2743], ["H", "4a", 0.3529, 0.1302, 0.8373], ["H", "4a", 0.347, 0.4433, 0.6374], ["H", "4a", 0.3599, 0.0722, 0.0813], ["H", "4a", 0.4204, 0.4738, 0.9209], ["H", "4a", 0.452, 0.0964, 0.7363], ["O", "4a", 0.1419, 0.3552, 0.4089], ["O", "4a", 0.2152, 0.3848, 0.7743]], "relaxed_in": "r²SCAN+rVV10", "starting_structure": "a measured one from the Crystallography Open Database"}, "ground_state": {"method": "r²SCAN+rVV10", "program": "dft", "energy_above_hull_meV_per_atom": 105, "magnetic_order": "none"}, "notes_on_the_results": {"notes": ["By Löwdin's projections, O1's p orbital along the axis of Vzz holds 1.83 electrons, and the two across it 1.45 each on average; O2's p orbital along the axis of Vzz holds 1.92 electrons, and the two across it 1.50 each on average. These counts move charge from anions to cations, so they compare only between sites with like neighbours, and to about 0.03 electron. In our tests such counts followed large changes of a gradient, but not always those of about 10%.", "Where the asymmetry is near 1, Vzz's sign and axis say little.", "The remaining notes are on the crystal's structure and ground state.", "Its volume ends 6% smaller than in the measured structure from which it began. The calculation leaves out thermal and zero-point expansion."]}, "run_times": {"this_property": ["r²SCAN+rVV10 single point with electric field gradients (56 atoms, 108 k-points): 25 s on 16 vCPUs (Intel Xeon).", "r²SCAN+rVV10 single point (56 atoms, 108 k-points): 39 s on 16 vCPUs (Intel Xeon).", "Together these used 17 vCPU-minutes."]}}